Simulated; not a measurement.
{"formula": "CaVSi2O7", "space_group": "C2", "property": "magnetic ground state among collinear orders", "method": {"name": "r²SCAN+U (U = 1 eV on V)", "program": "dft", "known_error": "On oxides and halides with a U in our tests, it told rightly whether a magnet has a net moment or is an antiferromagnet in 158 of 184, missed measured ordered moments by 0.3 μB on average, and gave an order to 10 of 11 that really have none. Its competing phases and elements may have used one too. Put on one zero, their energies agreed within 0.13 meV per atom in nine of ten, but about one magnetic run in fifty ended in another state."}, "notes": ["The moments are spins alone, and a site's is that within a sphere whose radius is about 0.4 of its atom's shortest bond.", "A label such as O4 counts that element's sites, in the structure's order.", "A U can give moments to a compound with one d electron that really has none, as it does the metal SrVO₃, and VO₂, whose ions really pair."], "caution": "Some of these results are doubtful; see the notes after them.", "values": {"magnetic_order": "ferromagnetic", "kind_of_order_is_decided_in_this_method": true, "net_moment_μB_per_formula_unit": 1.0, "magnetisation_T": 0.094, "site_moments_μB": {"V": 0.81, "O4": -0.03}, "list_of_orders": [{"order": "parallel spins", "energy_meV_per_magnetic_atom": 0}, {"order": "spins opposed in none of the V–V pairs at 4.56 Å and half at 5.30 Å", "energy_meV_per_magnetic_atom": 1.2}, {"order": "spins opposed in half of the V–V pairs at 4.56 Å and 1/4 at 5.30 Å", "energy_meV_per_magnetic_atom": 1.4}, {"order": "spins opposed in all of the V–V pairs at 4.56 Å and none at 5.30 Å", "energy_meV_per_magnetic_atom": 1.8}]}, "structure": {"cell": {"a": 6.645, "b": 8.261, "c": 4.558, "beta": 99.53}, "sites": [["Ca", "2a", 0, 0, 0], ["V", "2a", 0, 0.6038, 0], ["Si", "4c", 0.2161, 0.2763, 0.4245], ["O", "2b", 0, 0.1993, 0.5], ["O", "4c", 0.1256, 0.7858, 0.27], ["O", "4c", 0.1749, 0.4428, 0.2384], ["O", "4c", 0.2124, 0.6341, 0.7904]], "relaxed_in": "r²SCAN+U (U = 1 eV on V)", "starting_structure": "a calculated one from the Alexandria database"}, "ground_state": {"method": "r²SCAN+U", "program": "dft", "energy_above_hull_meV_per_atom": 56}, "notes_on_the_results": {"notes": ["By their coarse meshes of k-points, the list's energies can be several meV off.", "This is the lowest state found from eight collinear starts. The list's distances and energies, per V, are from rougher runs with fewer k-points, on the structure relaxed from parallel spins. With the full k-points, and relaxed only where that promised a gain, the best other state lies 1.2 meV per V higher. The list leaves out further states, from +2.5 up.", "The electrons with a U may settle in several states, and this is the lowest that a search found in this cell."]}}